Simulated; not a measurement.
{"series": "Capture at the levels of Cl_C–Sc_Si in 4H-SiC", "what_changes": "the charge", "about": "These values are gathered from the members' own records, and the series may have further members that aren't given here. A pair of members is compared in the methods that have both. The methods disagree on it if two put it in opposite orders, each by more than any stated margin, and it's otherwise too close to tell if one is within that margin. Signs are counted likewise. A percentage is null where the mean size is within the margin. Agreement between methods doesn't show that they're right.", "quantities": [{"quantity": "the level above the valence band, in eV", "methods_and_checks": ["DFT, in supercells of 120 to 224 sites, with the screened hybrid HSE06, r²SCAN with 1/ε∞ of exact exchange (DD-r²SCAN), the middle-range hybrid HISS and plain r²SCAN. Each has its own band edges and its own curves, along the line between the two charges' minima. A small v is a vacancy. HSE06's levels passed their lab check, missing 55 measured ones, mostly in Si, Ge and GaN, by 0.13 eV on average (10% of the gap), while HISS's and r²SCAN's failed it. HSE06's differences within a host missed by 0.14 eV, nearly their own mean size, its only three in oxides were about 0.4 eV too shallow, and no gate oxide or silicon nitride was checked."], "members": [{"member": "(+2/+1)", "note": "It lies on the quasi-cubic site of C and the quasi-cubic site of Si. Its own record has further notes.", "HSE06": 2.23, "DD-r²SCAN": 2.32, "HISS": 2.58, "r²SCAN": 1.76}, {"member": "(+1/0)", "note": "It lies on the quasi-cubic site of C and the quasi-cubic site of Si. Its own record has further notes.", "HSE06": 2.66, "DD-r²SCAN": 2.86, "HISS": 3.09, "r²SCAN": 2.25}, {"member": "(-1/-2)", "note": "It lies on the hexagonal site of C and the quasi-cubic site of Si. Its own record has further notes. It's outside the gap in r²SCAN.", "HSE06": 3.02, "DD-r²SCAN": 3.21, "HISS": 3.42, "r²SCAN": 2.62}], "agreement": {"margin": 0.03, "all methods": {"on_each_member's_sign": {"agree": 3, "disagree": 0}, "on_each_pair's_order": {"agree": 3, "disagree": 0}}, "DD-r²SCAN against HSE06": {"on_each_member's_sign": {"agree": 3, "disagree": 0}, "on_each_pair's_order": {"agree": 3, "disagree": 0}, "mean_difference": 0.16, "mean_absolute_difference_as_percent_of_the_mean_size": 6.1, "mean_absolute_difference_in_changes_between_members_as_percent_of_their_mean_size": 13.9}, "HISS against HSE06": {"on_each_member's_sign": {"agree": 3, "disagree": 0}, "on_each_pair's_order": {"agree": 3, "disagree": 0}, "mean_difference": 0.393, "mean_absolute_difference_as_percent_of_the_mean_size": 14.9, "mean_absolute_difference_in_changes_between_members_as_percent_of_their_mean_size": 10.1}, "r²SCAN against HSE06": {"on_each_member's_sign": {"agree": 3, "disagree": 0}, "on_each_pair's_order": {"agree": 3, "disagree": 0}, "mean_difference": -0.427, "mean_absolute_difference_as_percent_of_the_mean_size": 16.2, "mean_absolute_difference_in_changes_between_members_as_percent_of_their_mean_size": 8.9}}}, {"quantity": "the mean of the two charges' relaxation energies, in eV", "methods_and_checks": ["DFT, in supercells of 120 to 224 sites, with the screened hybrid HSE06, r²SCAN with 1/ε∞ of exact exchange (DD-r²SCAN), the middle-range hybrid HISS and plain r²SCAN. Each has its own band edges and its own curves, along the line between the two charges' minima. A small v is a vacancy. These missed their lab check: 20 in HSE06, mostly in GaN, were too large by 0.17 eV on average (53% of their mean), as an offset and not a factor, though changes within a host were good to 28%."], "members": [{"member": "(+2/+1)", "note": "It lies on the quasi-cubic site of C and the quasi-cubic site of Si. Its own record has further notes.", "HSE06": 0.48, "DD-r²SCAN": 0.58, "HISS": 0.61, "r²SCAN": 0.48}, {"member": "(+1/0)", "note": "It lies on the quasi-cubic site of C and the quasi-cubic site of Si. Its own record has further notes.", "HSE06": 0.37, "DD-r²SCAN": 0.43, "HISS": 0.48, "r²SCAN": 0.32}, {"member": "(-1/-2)", "note": "It lies on the hexagonal site of C and the quasi-cubic site of Si. Its own record has further notes.", "HSE06": 0.52, "DD-r²SCAN": 0.56, "r²SCAN": 0.46}]}, {"quantity": "the classical barrier to capturing an electron, in eV, where the level is in the gap and the curves give one under 2.5", "methods_and_checks": ["DFT, in supercells of 120 to 224 sites, with the screened hybrid HSE06, r²SCAN with 1/ε∞ of exact exchange (DD-r²SCAN), the middle-range hybrid HISS and plain r²SCAN. Each has its own band edges and its own curves, along the line between the two charges' minima. A small v is a vacancy. These missed their lab check: half of 16 in HSE06 were 0.12 to 2.3 eV where the measured activation energy is under 0.09, so a high one doesn't show that the real capture is slow."], "members": [{"member": "(+2/+1)", "note": "It lies on the quasi-cubic site of C and the quasi-cubic site of Si. Its own record has further notes. HSE06's is not found, as the level stops moving. In HSE06 the carrier moves to other atoms on the way to the conduction band, and the curves follow it."}, {"member": "(+1/0)", "note": "It lies on the quasi-cubic site of C and the quasi-cubic site of Si. Its own record has further notes.", "HSE06": 0.07, "HISS": 0.07, "r²SCAN": 0.02}, {"member": "(-1/-2)", "note": "It lies on the hexagonal site of C and the quasi-cubic site of Si. Its own record has further notes.", "HSE06": 0.08, "DD-r²SCAN": 0.03, "HISS": 0.04}], "agreement": {"margin": 0.03, "all methods": {"on_each_member's_sign": {"agree": 0, "disagree": 0}, "on_each_pair's_order": {"agree": 0, "disagree": 0}}, "HISS against HSE06": {"on_each_member's_sign": {"disagree": 0}, "on_each_pair's_order": {"agree": 0, "disagree": 0}, "mean_difference": -0.02, "mean_absolute_difference_as_percent_of_the_mean_size": 26.7, "mean_absolute_difference_in_changes_between_members_as_percent_of_their_mean_size": null}}}, {"quantity": "the classical barrier to capturing a hole, in eV, where the level is in the gap and the curves give one under 2.5", "methods_and_checks": ["DFT, in supercells of 120 to 224 sites, with the screened hybrid HSE06, r²SCAN with 1/ε∞ of exact exchange (DD-r²SCAN), the middle-range hybrid HISS and plain r²SCAN. Each has its own band edges and its own curves, along the line between the two charges' minima. A small v is a vacancy. These missed their lab check: half of 16 in HSE06 were 0.12 to 2.3 eV where the measured activation energy is under 0.09, so a high one doesn't show that the real capture is slow."], "members": [{"member": "(+2/+1)", "note": "It lies on the quasi-cubic site of C and the quasi-cubic site of Si. Its own record has further notes. HSE06's, DD-r²SCAN's and HISS's rest on an extended curve."}, {"member": "(+1/0)", "note": "It lies on the quasi-cubic site of C and the quasi-cubic site of Si. Its own record has further notes. HSE06's, DD-r²SCAN's and r²SCAN's rest on an extended curve."}, {"member": "(-1/-2)", "note": "It lies on the hexagonal site of C and the quasi-cubic site of Si. Its own record has further notes. HSE06's is over 2.5."}]}]}